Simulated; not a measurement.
{"formula": "BaSrZnO3", "space_group": "Cmcm", "property": "electronic permittivity and Born charges", "method": {"name": "HSE06 perturbation theory, with the ions held, on the structure from r²SCAN", "program": "dft", "known_error": "In our tests of HSE06 on 19 crystals without moments, the electronic permittivity was typically 2% from the measured one, and at worst 35% too low."}, "notes": ["The indices and the reflectance, at normal incidence, hold well below the gap and above the vibrations, and the polarisability is by Clausius and Mossotti's relation. A single permittivity is a mean over directions, and the single index and the reflectance follow from the mean electronic permittivity. The principal indices are listed lowest first, and the birefringence is their spread.", "Tensors have x along a and y in the plane of a and b, and a Born tensor is that of the atom at its site's listed position, with a row for each direction of the field. An element's sites are numbered in the structure's order.", "The structure's stability wasn't tested in HSE06.", "The remaining notes are on the crystal's structure and ground state.", "The gap in r²SCAN is typically 20 to 30% too narrow, by our tests."], "values": {"electronic_permittivity": 3.41, "refractive_index": 1.85, "principal_refractive_indices": [1.804, 1.826, 1.904], "birefringence": 0.1, "reflectance_below_the_gap": 0.088, "electronic_polarisability_Å3_per_formula_unit": 11.3, "electronic_permittivity_tensor": [[3.62, 0, 0], [0, 3.34, 0], [0, 0, 3.26]], "born_charges_e": [{"site": "Ba", "mean": 2.64, "tensor": [[2.89, 0, 0], [0, 3.0, 0], [0, 0, 2.02]]}, {"site": "Sr", "mean": 2.35, "tensor": [[2.47, 0, 0], [0, 1.84, 0.26], [0, 0.47, 2.75]]}, {"site": "Zn", "mean": 1.76, "tensor": [[2.15, 0, 0], [0, 1.58, 0], [0, 0, 1.57]]}, {"site": "O1", "mean": -2.32, "tensor": [[-2.86, 0, 0], [0, -2.3, 0], [0, 0, -1.79]]}, {"site": "O2", "mean": -2.22, "tensor": [[-2.32, 0, 0], [0, -2.06, 0.2], [0, 0.27, -2.27]]}]}, "structure": {"cell": {"a": 3.561, "b": 11.847, "c": 10.128}, "sites": [["Ba", "4c", 0, 0.242, 0.25], ["Sr", "4a", 0, 0, 0], ["Zn", "4c", 0, 0.517, 0.25], ["O", "4c", 0, 0.9285, 0.25], ["O", "8f", 0, 0.3805, 0.6009]], "relaxed_in": "r²SCAN", "starting_structure": "a calculated one from the Alexandria database"}, "ground_state": {"method": "r²SCAN", "program": "dft", "energy_above_hull_meV_per_atom": 88, "magnetic_order": "none"}, "run_times": {"this_property": ["HSE06 single point (12 atoms, 24 k-points): 11 s on 16 vCPUs (Intel Xeon).", "HSE06 DFPT permittivity and Born charges with their ground state (12 atoms, 24 k-points): 4.8 min on 16 vCPUs (Intel Xeon).", "Together these used 79 vCPU-minutes."]}}